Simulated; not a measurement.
{"series": "Scattering at the faces of W (bcc), with a thin quenched layer of SiC", "what_changes": "the face", "about": "These values are gathered from the members' own records, and the series may have further members that aren't given here. A pair of members is compared in the methods that have both. The methods disagree on it if two put it in opposite orders, each by more than any stated margin, and it's otherwise too close to tell if one is within that margin. Signs are counted likewise. A percentage is null where the mean size is within the margin. Agreement between methods doesn't show that they're right.", "quantities": [{"quantity": "drift_lost", "methods_and_checks": ["Plane-wave PAW DFT in the DFT code gave the probabilities with which the face reflects each Bloch state at the Fermi level of a half-infinite crystal into each other one. Boltzmann's equation then gave what that costs a current along the face, with the crystal's own band velocities and one mean free path for all states. Nothing is fitted. Structures were relaxed in r²SCAN (with rVV10 under a sheet), in cells about 1 nm wide, but for steps and ordered layers. A learned potential first relaxed any defects and roughness, and annealed or melted any cover that was laid at random, which may have ordered. All methods share those structures. Faces and their endings were chosen by their geometry, and not by their energies. drift_lost is 0 for a face that keeps every electron's velocity along it, and 1 for a diffuse one, and it passes 1 where electrons are turned back. One minus it is the specularity that gives a thick film the same resistivity under Fuchs' boundary condition on this crystal's own Fermi surface. That isn't the one that the free-electron formula would fit, nor the share that keeps its wavevector. The added resistivity times the thickness is for one such face on a film that is much thicker than the mean free path, and doesn't depend on that path. Both are means over the current's directions in the face, unless one is named. A point defect's cross-section is the rise in drift_lost over the flat bare face's, times the area for each defect. The atoms are frozen. Left out are roughness on scales beyond the cell, any conduction by surface states or by a covering layer itself, collisions while an electron lingers at the face, and a thin film's own quantised bands. This method missed its lab check. The main method differed from 14 measured rises in resistivity of thin single-crystal films, of 6 elemental metals, by a factor of 1.8 on average (all too low), with a guessed roughness or cover and the other face diffuse. In the one magnet it was over fourfold too low. It differed from 12 measured effects of covering or roughening a face by a factor of 2.0 on average, and on differences between one metal's covers did hardly better than predicting none. Nearly all of those measurements are from one laboratory. No compound has a firm check. Earlier calculations of scattering at faces missed too. For adsorbates in eight small cells, a cutoff of 570 eV, a thicker slab and a denser self-consistent mesh each moved drift_lost by at most 1.5%, four times the summed k-points by at most 3% (but one bare face's by 7%), and a deeper and finer relaxation by at most 6%. Cells 1.5 times as wide moved it by at most 3% for four rough faces and by +13% for an oxidised one, and raised four lone adsorbates' cross-sections by 0 to 23%. A smearing of 0.2 eV can itself change a face's reflections. Quantum wave packets, in tight-binding models fitted to DFT, were run on wide unrelaxed films 4 to 10 nm thick, with a lifetime of 15 fs. Their rise over the bulk's resistivity was the following multiple of this model's for the same finite film: 1.07 to 1.4 for rough Cu(111) and Cu(100), 1.4 to 1.6 for rough Rh(111), 1.6 to 2.4 for rough Mo(100), 0.8 to 0.9 for flat Cu(111), 1.2 to 1.3 for flat Rh(111), and 1.6 to 1.9 for flat Mo(100). On flat Cu(100) they gave a rise of 2 to 4%, where this model gives under 0.5%."], "members": [{"member": "W(110)", "r²SCAN": 0.657, "PBEsol": 0.694, "LAK": 0.643, "PBEsol+SOC": 0.709}, {"member": "W(100)", "note": "In this cell the flat bare face is reconstructed, with its outermost atoms 0.27 Å rms off the crystal's period. It may differ in another cell or when warm.", "r²SCAN": 0.552, "PBEsol": 0.559, "LAK": 0.566, "PBEsol+SOC": 0.554}], "agreement": {"margin": 0.02, "all methods": {"on_each_member's_sign": {"agree": 2, "disagree": 0}, "on_each_pair's_order": {"agree": 1, "disagree": 0}}, "PBEsol against r²SCAN": {"on_each_member's_sign": {"agree": 2, "disagree": 0}, "on_each_pair's_order": {"agree": 1, "disagree": 0}, "mean_difference": 0.022, "mean_absolute_difference_as_percent_of_the_mean_size": 3.6, "mean_absolute_difference_in_changes_between_members_as_percent_of_their_mean_size": 28.6}, "LAK against r²SCAN": {"on_each_member's_sign": {"agree": 2, "disagree": 0}, "on_each_pair's_order": {"agree": 1, "disagree": 0}, "mean_difference": 0.0, "mean_absolute_difference_as_percent_of_the_mean_size": 2.3, "mean_absolute_difference_in_changes_between_members_as_percent_of_their_mean_size": 26.7}, "PBEsol+SOC against r²SCAN": {"on_each_member's_sign": {"agree": 2, "disagree": 0}, "on_each_pair's_order": {"agree": 1, "disagree": 0}, "mean_difference": 0.027, "mean_absolute_difference_as_percent_of_the_mean_size": 4.5, "mean_absolute_difference_in_changes_between_members_as_percent_of_their_mean_size": 47.6}}}, {"quantity": "one face's added resistivity times the film's thickness, in µΩ cm nm", "methods_and_checks": ["Plane-wave PAW DFT in the DFT code gave the probabilities with which the face reflects each Bloch state at the Fermi level of a half-infinite crystal into each other one. Boltzmann's equation then gave what that costs a current along the face, with the crystal's own band velocities and one mean free path for all states. Nothing is fitted. Structures were relaxed in r²SCAN (with rVV10 under a sheet), in cells about 1 nm wide, but for steps and ordered layers. A learned potential first relaxed any defects and roughness, and annealed or melted any cover that was laid at random, which may have ordered. All methods share those structures. Faces and their endings were chosen by their geometry, and not by their energies. drift_lost is 0 for a face that keeps every electron's velocity along it, and 1 for a diffuse one, and it passes 1 where electrons are turned back. One minus it is the specularity that gives a thick film the same resistivity under Fuchs' boundary condition on this crystal's own Fermi surface. That isn't the one that the free-electron formula would fit, nor the share that keeps its wavevector. The added resistivity times the thickness is for one such face on a film that is much thicker than the mean free path, and doesn't depend on that path. Both are means over the current's directions in the face, unless one is named. A point defect's cross-section is the rise in drift_lost over the flat bare face's, times the area for each defect. The atoms are frozen. Left out are roughness on scales beyond the cell, any conduction by surface states or by a covering layer itself, collisions while an electron lingers at the face, and a thin film's own quantised bands. This method missed its lab check. The main method differed from 14 measured rises in resistivity of thin single-crystal films, of 6 elemental metals, by a factor of 1.8 on average (all too low), with a guessed roughness or cover and the other face diffuse. In the one magnet it was over fourfold too low. It differed from 12 measured effects of covering or roughening a face by a factor of 2.0 on average, and on differences between one metal's covers did hardly better than predicting none. Nearly all of those measurements are from one laboratory. No compound has a firm check. Earlier calculations of scattering at faces missed too. For adsorbates in eight small cells, a cutoff of 570 eV, a thicker slab and a denser self-consistent mesh each moved drift_lost by at most 1.5%, four times the summed k-points by at most 3% (but one bare face's by 7%), and a deeper and finer relaxation by at most 6%. Cells 1.5 times as wide moved it by at most 3% for four rough faces and by +13% for an oxidised one, and raised four lone adsorbates' cross-sections by 0 to 23%. A smearing of 0.2 eV can itself change a face's reflections. Quantum wave packets, in tight-binding models fitted to DFT, were run on wide unrelaxed films 4 to 10 nm thick, with a lifetime of 15 fs. Their rise over the bulk's resistivity was the following multiple of this model's for the same finite film: 1.07 to 1.4 for rough Cu(111) and Cu(100), 1.4 to 1.6 for rough Rh(111), 1.6 to 2.4 for rough Mo(100), 0.8 to 0.9 for flat Cu(111), 1.2 to 1.3 for flat Rh(111), and 1.6 to 1.9 for flat Mo(100). On flat Cu(100) they gave a rise of 2 to 4%, where this model gives under 0.5%."], "members": [{"member": "W(110)", "r²SCAN": 9.55, "PBEsol": 9.32, "LAK": 10.5, "PBEsol+SOC": 11.18}, {"member": "W(100)", "note": "In this cell the flat bare face is reconstructed, with its outermost atoms 0.27 Å rms off the crystal's period. It may differ in another cell or when warm.", "r²SCAN": 10.74, "PBEsol": 9.67, "LAK": 12.97, "PBEsol+SOC": 11.19}], "agreement": {"margin": 0.3, "all methods": {"on_each_member's_sign": {"agree": 2, "disagree": 0}, "on_each_pair's_order": {"agree": 0, "disagree": 0, "too_close_to_tell": 1}}, "PBEsol against r²SCAN": {"on_each_member's_sign": {"agree": 2, "disagree": 0}, "on_each_pair's_order": {"agree": 1, "disagree": 0}, "mean_difference": -0.65, "mean_absolute_difference_as_percent_of_the_mean_size": 6.4, "mean_absolute_difference_in_changes_between_members_as_percent_of_their_mean_size": 70.6}, "LAK against r²SCAN": {"on_each_member's_sign": {"agree": 2, "disagree": 0}, "on_each_pair's_order": {"agree": 1, "disagree": 0}, "mean_difference": 1.59, "mean_absolute_difference_as_percent_of_the_mean_size": 15.7, "mean_absolute_difference_in_changes_between_members_as_percent_of_their_mean_size": 107.6}, "PBEsol+SOC against r²SCAN": {"on_each_member's_sign": {"agree": 2, "disagree": 0}, "on_each_pair's_order": {"agree": 0, "disagree": 0, "too_close_to_tell": 1}, "mean_difference": 1.04, "mean_absolute_difference_as_percent_of_the_mean_size": 10.3, "mean_absolute_difference_in_changes_between_members_as_percent_of_their_mean_size": 99.2}}}]}